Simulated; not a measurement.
{"formula": "Li2Ti2CoIrSi2", "space_group": "P-4m2", "property": "band gap under pressure", "method": {"name": "r²SCAN, from cells of slightly less and more volume with the shape and atoms relaxed, at 0 K", "program": "dft", "known_error": "In our tests of r²SCAN on nine mostly stiff crystals without moments, the gap's dE/d ln V was on average 1.0 eV from the measured one and its dE/dP 7 meV per GPa, though a soft crystal's error per GPa can be many times that."}, "notes": ["The slopes leave out spin–orbit coupling, which can change them.", "The remaining notes are on the crystal's structure and ground state.", "r²SCAN puts the magnetic metals Cr, Fe and Co too low in energy beside many of their compounds, so one that has been made can seem unstable, most of all where that element is among its competing phases.", "In an intermetallic compound, boride, carbide or silicide of a transition metal, the gap in r²SCAN can be too wide as well as too narrow."], "caution": "Some of these results are doubtful; see the notes after them.", "values": {"gap_slope_with_pressure_meV_per_GPa": 0.3, "gap_slope_with_log_volume_eV": -0.05, "least_direct_gap_slope_with_log_volume_eV": -0.31, "hydrostatic_bulk_modulus_GPa": 172}, "structure": {"cell": {"a": 4.116, "c": 5.864}, "sites": [["Li", "1a", 0, 0, 0], ["Li", "1c", 0.5, 0.5, 0.5], ["Ti", "2g", 0, 0.5, 0.2355], ["Co", "1b", 0.5, 0.5, 0], ["Ir", "1d", 0, 0, 0.5], ["Si", "2g", 0, 0.5, 0.7574]], "relaxed_in": "r²SCAN", "starting_structure": "a calculated one from the Open Quantum Materials Database"}, "ground_state": {"method": "r²SCAN", "program": "dft", "energy_above_hull_meV_per_atom": 10, "band_gap_eV": 1.26, "band_gap_with_spin_orbit_eV": 1.25, "magnetic_order": "none"}, "notes_on_the_results": {"notes": ["With 2% less and more volume (steps of 0.02 in ln V), and the shape and atoms relaxed, the pressure changes by +3.59 and −3.29 GPa, which is a bulk modulus of 172 GPa. Each 1% of volume changes a by 0.34% and c by 0.31%.", "The r²SCAN gap changes by 0 meV when squeezed and by −2 meV when stretched, so dE/d ln V is −0.05 eV and dE/dP is 0.3 meV per GPa. The two sides differ, so that slope is rough.", "The least direct gap changes by +5 meV when squeezed and by −7 meV when stretched, so its dE/d ln V is −0.31 eV and its dE/dP is 1.8 meV per GPa.", "A slope of under 1 eV in the volume is within the method's error, so even its sign is unsure."]}, "run_times": {"this_property": ["r²SCAN relaxation in a fixed cell, 5 runs (8 atoms, 392 k-points): from 13 s (1 step) to 51 s (4 steps) on 4 vCPUs, summing to 3.4 min.", "r²SCAN single point with band energies, 3 runs (8 atoms, 96 k-points): from 8 s (bands at 65 k-points) to 22 s (bands at 66 k-points) on 4 vCPUs, summing to 51 s.", "Together these used 17 vCPU-minutes."]}}